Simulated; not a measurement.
{"material": "amorphous Zr₁O₁.₇₁N₀.₁₉ on monolayer WSe₂", "family": "amorphous insulators on monolayer channels", "design": {"channel": "WSe2", "host": "Zr", "guest": null, "share": 0.4, "nitrogen": 0.1}, "what": "one periodic stack of amorphous Zr₁O₁.₇₁N₀.₁₉ and monolayer WSe₂, with two interfaces", "formula": "W12Zr41H8N8O74Se24", "method": "A stack is periodic, with one perfect trigonal prismatic sheet of 12 formula units between the two faces of a film of the insulator. The film was melted and quenched alone by the learned potential PET-MAD, with every mass set to 25 u, and four hydrogens on each face, which extra anions balance (two H₂O in an oxide). Restraints kept it within 21 Å, the anions apart, and each hydrogen on an anion near its face. That potential, with D3's dispersion, laid the sheet on the film and set the stack's height. Then r²SCAN+rVV10 relaxed its atoms for up to about eight steps at Γ, and r²SCAN at one other k-point lined up the sheet and the film's middle by the potentials at their atoms. The insulator's edges are medians over 6 cells of the glass alone, which PET-MAD quenched and r²SCAN relaxed. They are from PBE0 with 1/ε∞ of exact exchange, in one snapshot of PET-MAD's zero-point and 300 K vibrations. The sheet is cut from the 2H crystal, as r²SCAN+rVV10 relaxes that. Its edges are the free sheet's in HSE06, each moved as spin–orbit coupling moves r²SCAN's. The code is our DFT code, but for the crystal, the spin–orbit shifts and the glass's ε∞, which are VASP's.", "check_against_measurements": {"summary": "This method failed its check, against 20 barriers for holes by photoemission on MoS₂ and WS₂ of one or more layers. A change of insulator was 1.31 eV off (root mean square), where 0.5 was allowed and predicting no change gives 1.28. The values were 1.0 eV off, and the worst, one each of TiO₂ and ZnO, 2.5 eV. Three changes of channel on silica were 0.95 eV off, against 0.57. Six conduction edges by internal photoemission were from 0.4 eV too low to 1.4 eV too high. These figures are from before hydrogen was tethered to the anions in the melt. The channel's gap, which the barrier for electrons subtracts, is unchecked, as are the density, the permittivity and the bonds.", "properties": {}}, "caveats": ["The barriers rest on the dipoles of the film's faces, which the potential and the assumed amount of hydrogen set, and the standard errors leave that out. The potential feels no long-range field, and nothing keeps a film unpolarised. So a stack's barriers are for the film's middle, between faces whose own can differ by 2 eV. An insulator that is grown on a sheet may meet it quite differently, and its screening of the sheet's gap isn't included.", "A stack has a gap if r²SCAN gives it over 0.3 eV at its one k-point. The others are averaged in, and the mean is unsound if they are the majority.", "By our own rule, a cell is partly crystallised if its cations' strongest Bragg peak is over half a perfect crystal's. Glassy ones have 0.15 to 0.4 of it, and some lie between.", "The hybrid's gaps of these glasses can miss those of real films by about 2 eV either way. Silica's is 9.9 eV against a measured 8.9 (Afanas'ev and Stesmans, 2000).", "The quick quench leaves defects in some films, such as molecules of water, or silicon with under four anions."], "this_stack": {"electron_barrier_ev": 0.867, "hole_barrier_ev": 2.106, "r2scan_gap_at_one_k_point_ev": 2.214}, "mean_of_all_stacks": {"electron_barrier_ev": 0.784, "hole_barrier_ev": 2.19, "percent_with_a_gap": 100.0}, "partly_crystallised": false, "strongest_bragg_peak_of_the_cations": 0.277, "closest_pair_across_without_hydrogen": {"atoms": "Se–Zr", "angstrom": 2.96}, "hydrogens_on_no_anion": 0, "oxygens_with_two_or_more_hydrogens": 0, "quench_ps": 14.4, "structure_from_learned_potential": {"lattice_angstrom": [[11.424, 0.0, 0.0], [-5.712, 9.894, 0.0], [0.0, 0.0, 22.541]], "sites_fractional": [["W", 0.139, 0.6609, 0.0615], ["Se", 0.8055, 0.3262, 0.9871], ["Se", 0.8051, 0.3263, 0.1347], ["W", 0.3067, 0.9941, 0.0615], ["Se", 0.9728, 0.6602, 0.9874], ["Se", 0.9719, 0.6601, 0.1351], ["W", 0.1388, 0.1624, 0.0624], ["Se", 0.8047, 0.8259, 0.9878], ["Se", 0.8061, 0.8271, 0.1352], ["W", 0.3059, 0.4938, 0.062], ["Se", 0.9723, 0.161, 0.9881], ["Se", 0.9708, 0.1605, 0.1351], ["W", 0.471, 0.8255, 0.0615], ["Se", 0.1394, 0.4939, 0.9879], ["Se", 0.1383, 0.4937, 0.1348], ["W", 0.4722, 0.3268, 0.0616], ["Se", 0.1384, 0.9956, 0.9892], ["Se", 0.1381, 0.9932, 0.1353], ["W", 0.6385, 0.6612, 0.0613], ["Se", 0.3057, 0.3278, 0.9885], ["Se", 0.3062, 0.3271, 0.136], ["W", 0.8055, 0.9931, 0.0616], ["Se", 0.4713, 0.6595, 0.9875], ["Se", 0.4723, 0.6602, 0.1354], ["W", 0.6388, 0.16, 0.0614], ["Se", 0.3056, 0.827, 0.9876], ["Se", 0.3056, 0.8273, 0.1357], ["W", 0.8071, 0.4938, 0.0607], ["Se", 0.4729, 0.1609, 0.9879], ["Se", 0.4728, 0.1602, 0.1349], ["W", 0.9713, 0.8258, 0.0613], ["Se", 0.6389, 0.4935, 0.9875], ["Se", 0.6408, 0.4954, 0.1333], ["W", 0.972, 0.327, 0.0613], ["Se", 0.6379, 0.992, 0.9883], ["Se", 0.6377, 0.9923, 0.1351], ["O", 0.0447, 0.8664, 0.343], ["O", 0.0994, 0.5142, 0.6948], ["N", 0.3993, 0.8363, 0.7987], ["O", 0.0253, 0.6917, 0.6065], ["O", 0.8802, 0.6734, 0.4203], ["O", 0.6209, 0.9806, 0.3791], ["O", 0.7309, 0.1002, 0.8506], ["O", 0.6899, 0.1123, 0.2705], ["Zr", 0.8386, 0.1339, 0.6378], ["Zr", 0.9483, 0.7147, 0.503], ["Zr", 0.0101, 0.7838, 0.6849], ["Zr", 0.4386, 0.2309, 0.5382], ["O", 0.4876, 0.9304, 0.6915], ["Zr", 0.1892, 0.8021, 0.8023], ["O", 0.799, 0.6775, 0.3097], ["Zr", 0.3846, 0.411, 0.6747], ["N", 0.9707, 0.9192, 0.4718], ["O", 0.9565, 0.3193, 0.8086], ["N", 0.7275, 0.9238, 0.6241], ["O", 0.4915, 0.1363, 0.7313], ["Zr", 0.0663, 0.2337, 0.3419], ["Zr", 0.5353, 0.777, 0.4309], ["O", 0.5737, 0.4291, 0.6848], ["O", 0.9235, 0.2791, 0.4814], ["Zr", 0.1525, 0.2383, 0.5601], ["Zr", 0.3744, 0.5667, 0.545], ["O", 0.4096, 0.941, 0.3137], ["O", 0.6496, 0.8131, 0.2603], ["Zr", 0.1212, 0.1108, 0.7115], ["O", 0.9054, 0.0473, 0.3734], ["O", 0.3747, 0.8996, 0.5967], ["Zr", 0.3138, 0.8296, 0.5154], ["O", 0.4111, 0.2759, 0.4503], ["O", 0.9538, 0.9171, 0.7216], ["Zr", 0.08, 0.4751, 0.4633], ["O", 0.7219, 0.9452, 0.4758], ["Zr", 0.6876, 0.5673, 0.6068], ["O", 0.7942, 0.4454, 0.3697], ["O", 0.1822, 0.4407, 0.3926], ["O", 0.7902, 0.4127, 0.7337], ["N", 0.4364, 0.6979, 0.3435], ["O", 0.4829, 0.7756, 0.5314], ["O", 0.9653, 0.3563, 0.5942], ["Zr", 0.9478, 0.6389, 0.3381], ["O", 0.5504, 0.2302, 0.3495], ["O", 0.5222, 0.6029, 0.6091], ["O", 0.2912, 0.0293, 0.3842], ["Zr", 0.2306, 0.6127, 0.3352], ["N", 0.7945, 0.6762, 0.6765], ["O", 0.1664, 0.6116, 0.8017], ["Zr", 0.6034, 0.6452, 0.3067], ["O", 0.1403, 0.4433, 0.2801], ["O", 0.31, 0.632, 0.6319], ["O", 0.7, 0.1755, 0.5948], ["O", 0.9599, 0.1513, 0.7069], ["O", 0.088, 0.602, 0.3962], ["Zr", 0.6542, 0.2726, 0.6695], ["O", 0.3951, 0.0513, 0.4914], ["O", 0.8989, 0.2654, 0.3544], ["O", 0.7338, 0.1659, 0.708], ["O", 0.7285, 0.9644, 0.7644], ["O", 0.573, 0.4039, 0.8085], ["O", 0.6347, 0.385, 0.5119], ["N", 0.6667, 0.2044, 0.4473], ["O", 0.5186, 0.1187, 0.8388], ["Zr", 0.798, 0.1277, 0.4247], ["Zr", 0.4237, 0.2213, 0.8013], ["Zr", 0.984, 0.4768, 0.7642], ["O", 0.9223, 0.9937, 0.8645], ["N", 0.79, 0.7148, 0.5453], ["O", 0.6799, 0.7545, 0.3899], ["O", 0.1854, 0.271, 0.6466], ["Zr", 0.0909, 0.5565, 0.6067], ["Zr", 0.5187, 0.8245, 0.6265], ["O", 0.9348, 0.5178, 0.5053], ["Zr", 0.4427, 0.3073, 0.2916], ["O", 0.0394, 0.1415, 0.2651], ["O", 0.9715, 0.6674, 0.7637], ["O", 0.2093, 0.3925, 0.5035], ["Zr", 0.6289, 0.3773, 0.4193], ["O", 0.5296, 0.4562, 0.3688], ["O", 0.2103, 0.8001, 0.7077], ["Zr", 0.1798, 0.0325, 0.4555], ["O", 0.1642, 0.9843, 0.656], ["Zr", 0.8837, 0.8588, 0.3876], ["O", 0.0963, 0.1514, 0.7973], ["Zr", 0.5802, 0.0224, 0.7731], ["O", 0.4656, 0.1764, 0.6198], ["Zr", 0.5724, 0.9201, 0.2938], ["Zr", 0.3155, 0.6558, 0.7292], ["O", 0.3976, 0.8485, 0.4346], ["Zr", 0.4802, 0.0512, 0.4066], ["Zr", 0.2352, 0.9426, 0.3037], ["Zr", 0.7353, 0.8161, 0.7178], ["O", 0.7128, 0.7007, 0.7874], ["O", 0.3821, 0.3692, 0.5723], ["O", 0.2155, 0.9993, 0.7783], ["Zr", 0.1258, 0.0234, 0.8547], ["O", 0.3295, 0.4928, 0.7367], ["O", 0.9126, 0.4791, 0.2713], ["O", 0.5265, 0.735, 0.7052], ["O", 0.1144, 0.8451, 0.8721], ["O", 0.3282, 0.2458, 0.7272], ["O", 0.6349, 0.3459, 0.2511], ["O", 0.1504, 0.8416, 0.4913], ["O", 0.1516, 0.1904, 0.4219], ["O", 0.5004, 0.4857, 0.2533], ["O", 0.1494, 0.7248, 0.2947], ["O", 0.7545, 0.4248, 0.6085], ["O", 0.3041, 0.1758, 0.8728], ["O", 0.223, 0.1177, 0.5378], ["Zr", 0.7191, 0.5438, 0.7553], ["Zr", 0.3482, 0.993, 0.6687], ["Zr", 0.8227, 0.9073, 0.5387], ["O", 0.3149, 0.1169, 0.2613], ["O", 0.4473, 0.5761, 0.4608], ["Zr", 0.9045, 0.1285, 0.7982], ["Zr", 0.7891, 0.3263, 0.5331], ["O", 0.2807, 0.3129, 0.3294], ["N", 0.2067, 0.6134, 0.526], ["O", 0.9581, 0.0999, 0.5717], ["Zr", 0.3336, 0.3867, 0.4142], ["Zr", 0.7539, 0.295, 0.3058], ["H", 0.1729, 0.4354, 0.2416], ["H", 0.6759, 0.4232, 0.225], ["H", 0.9498, 0.0696, 0.2556], ["H", 0.9936, 0.4781, 0.2589], ["H", 0.8447, 0.912, 0.8785], ["H", 0.5754, 0.1481, 0.8735], ["H", 0.703, 0.037, 0.8832], ["H", 0.4102, 0.8026, 0.8395]]}, "structure_after_r2scan": {"lattice_angstrom": [[11.424, 0.0, 0.0], [-5.712, 9.894, 0.0], [0.0, 0.0, 22.541]], "sites_fractional": [["W", 0.1178, 0.6613, 0.0598], ["Se", 0.7842, 0.3259, 0.9852], ["Se", 0.7855, 0.3266, 0.1338], ["W", 0.2873, 0.9943, 0.0605], ["Se", 0.9512, 0.6593, 0.9851], ["Se", 0.9509, 0.66, 0.1343], ["W", 0.1178, 0.1629, 0.0611], ["Se", 0.7829, 0.8251, 0.9862], ["Se", 0.7858, 0.8263, 0.1346], ["W", 0.285, 0.4934, 0.0607], ["Se", 0.9515, 0.161, 0.9861], ["Se", 0.95, 0.161, 0.1344], ["W", 0.4495, 0.8243, 0.0609], ["Se", 0.1187, 0.4941, 0.9859], ["Se", 0.117, 0.4941, 0.1337], ["W", 0.4508, 0.3259, 0.0605], ["Se", 0.1189, 0.9962, 0.9886], ["Se", 0.1174, 0.9928, 0.134], ["W", 0.6173, 0.6604, 0.0603], ["Se", 0.2849, 0.328, 0.9866], ["Se", 0.2846, 0.3268, 0.1355], ["W", 0.7856, 0.9929, 0.0604], ["Se", 0.4502, 0.6592, 0.9861], ["Se", 0.4509, 0.659, 0.1353], ["W", 0.6184, 0.1602, 0.0605], ["Se", 0.2858, 0.8271, 0.9861], ["Se", 0.2839, 0.8267, 0.1351], ["W", 0.7859, 0.4933, 0.0594], ["Se", 0.4532, 0.1609, 0.9864], ["Se", 0.453, 0.1602, 0.1347], ["W", 0.9499, 0.8247, 0.0597], ["Se", 0.6171, 0.4928, 0.9859], ["Se", 0.62, 0.4946, 0.1327], ["W", 0.9507, 0.3266, 0.0597], ["Se", 0.6166, 0.991, 0.9873], ["Se", 0.6173, 0.9916, 0.1343], ["O", 0.0371, 0.8646, 0.3372], ["O", 0.1163, 0.5204, 0.6977], ["N", 0.4072, 0.8334, 0.8033], ["O", 0.0421, 0.6869, 0.6098], ["O", 0.8806, 0.6764, 0.4182], ["O", 0.6213, 0.9835, 0.3795], ["O", 0.7383, 0.0961, 0.851], ["O", 0.6869, 0.1158, 0.2706], ["Zr", 0.8475, 0.127, 0.6396], ["Zr", 0.9592, 0.714, 0.4993], ["Zr", 0.0217, 0.7798, 0.6848], ["Zr", 0.4311, 0.2359, 0.5412], ["O", 0.4804, 0.8999, 0.6968], ["Zr", 0.1961, 0.8014, 0.8055], ["O", 0.7924, 0.6695, 0.3058], ["Zr", 0.3919, 0.4145, 0.681], ["N", 0.9747, 0.9206, 0.4694], ["O", 0.9624, 0.3158, 0.8088], ["N", 0.7371, 0.9215, 0.6252], ["O", 0.4994, 0.1281, 0.7301], ["Zr", 0.0654, 0.234, 0.3397], ["Zr", 0.5381, 0.7805, 0.4302], ["O", 0.5831, 0.4321, 0.6845], ["O", 0.9198, 0.2767, 0.4824], ["Zr", 0.1477, 0.2584, 0.568], ["Zr", 0.3841, 0.5681, 0.5421], ["O", 0.4082, 0.9434, 0.3151], ["O", 0.6453, 0.8151, 0.2598], ["Zr", 0.134, 0.1074, 0.7142], ["O", 0.9036, 0.0486, 0.3714], ["O", 0.3927, 0.8997, 0.5976], ["Zr", 0.3207, 0.834, 0.5164], ["O", 0.4073, 0.2774, 0.451], ["O", 0.9655, 0.9135, 0.722], ["Zr", 0.0822, 0.4739, 0.4639], ["O", 0.7288, 0.9443, 0.4747], ["Zr", 0.6976, 0.5713, 0.6066], ["O", 0.7896, 0.4463, 0.3699], ["O", 0.1809, 0.4411, 0.3915], ["O", 0.8058, 0.4112, 0.7291], ["N", 0.4349, 0.6996, 0.3435], ["O", 0.4902, 0.779, 0.5292], ["O", 0.0269, 0.3541, 0.5942], ["Zr", 0.9437, 0.6381, 0.336], ["O", 0.5454, 0.2304, 0.3494], ["O", 0.5476, 0.6258, 0.6], ["O", 0.2856, 0.026, 0.3858], ["Zr", 0.2282, 0.6121, 0.3347], ["N", 0.8045, 0.6732, 0.6778], ["O", 0.1746, 0.6129, 0.8055], ["Zr", 0.6003, 0.6462, 0.3047], ["O", 0.1394, 0.4436, 0.2782], ["O", 0.322, 0.6225, 0.631], ["O", 0.7304, 0.1899, 0.594], ["O", 0.968, 0.1454, 0.7088], ["O", 0.086, 0.6, 0.3973], ["Zr", 0.665, 0.2736, 0.6679], ["O", 0.3958, 0.0584, 0.4933], ["O", 0.8968, 0.2666, 0.3547], ["O", 0.7335, 0.1548, 0.7061], ["O", 0.7363, 0.9606, 0.7654], ["O", 0.5899, 0.3959, 0.8074], ["O", 0.6297, 0.3874, 0.5109], ["N", 0.6654, 0.207, 0.4466], ["O", 0.5282, 0.1126, 0.8403], ["Zr", 0.7995, 0.1273, 0.4241], ["Zr", 0.4348, 0.2161, 0.8035], ["Zr", 0.9975, 0.4779, 0.7661], ["O", 0.9296, 0.9912, 0.8659], ["N", 0.8193, 0.7237, 0.5503], ["O", 0.6811, 0.7566, 0.3876], ["O", 0.1982, 0.2682, 0.6532], ["Zr", 0.1132, 0.5559, 0.6089], ["Zr", 0.5303, 0.814, 0.6252], ["O", 0.9354, 0.513, 0.5051], ["Zr", 0.4402, 0.3082, 0.2901], ["O", 0.0444, 0.1425, 0.263], ["O", 0.9779, 0.6634, 0.7654], ["O", 0.2183, 0.3933, 0.5], ["Zr", 0.6222, 0.3778, 0.4181], ["O", 0.5259, 0.4571, 0.3672], ["O", 0.2201, 0.7989, 0.7116], ["Zr", 0.1834, 0.0435, 0.458], ["O", 0.1793, 0.9815, 0.6582], ["Zr", 0.8846, 0.8612, 0.3862], ["O", 0.105, 0.1495, 0.7989], ["Zr", 0.5876, 0.0158, 0.7738], ["O", 0.4771, 0.1754, 0.6177], ["Zr", 0.5709, 0.9238, 0.2938], ["Zr", 0.3315, 0.6658, 0.7324], ["O", 0.4003, 0.8533, 0.4354], ["Zr", 0.4772, 0.0525, 0.4068], ["Zr", 0.2323, 0.9434, 0.3043], ["Zr", 0.7473, 0.812, 0.7203], ["O", 0.7252, 0.6964, 0.789], ["O", 0.3857, 0.3826, 0.5776], ["O", 0.2251, 0.0004, 0.7814], ["Zr", 0.1344, 0.0246, 0.8578], ["O", 0.3373, 0.4977, 0.7424], ["O", 0.9123, 0.4774, 0.2708], ["O", 0.5409, 0.7205, 0.7038], ["O", 0.1196, 0.8447, 0.8745], ["O", 0.3414, 0.2492, 0.7317], ["O", 0.6355, 0.3523, 0.2513], ["O", 0.1572, 0.8484, 0.4946], ["O", 0.149, 0.1897, 0.4175], ["O", 0.4947, 0.4867, 0.2518], ["O", 0.1476, 0.7251, 0.2957], ["O", 0.7599, 0.4245, 0.6057], ["O", 0.3143, 0.1773, 0.8741], ["O", 0.2206, 0.1344, 0.5385], ["Zr", 0.7351, 0.5425, 0.7558], ["Zr", 0.3606, 0.9873, 0.6689], ["Zr", 0.8336, 0.9079, 0.5375], ["O", 0.3136, 0.1177, 0.2614], ["O", 0.4531, 0.5792, 0.4581], ["Zr", 0.9137, 0.1263, 0.7994], ["Zr", 0.7785, 0.3248, 0.5271], ["O", 0.2796, 0.3158, 0.3277], ["N", 0.2155, 0.6175, 0.5245], ["O", 0.9665, 0.092, 0.5736], ["Zr", 0.3311, 0.3884, 0.4129], ["Zr", 0.7521, 0.2969, 0.3063], ["H", 0.1882, 0.4327, 0.2456], ["H", 0.6806, 0.4368, 0.2299], ["H", 0.9575, 0.0689, 0.2511], ["H", 0.9926, 0.476, 0.2569], ["H", 0.8529, 0.9083, 0.8799], ["H", 0.5947, 0.1469, 0.8716], ["H", 0.7108, 0.0296, 0.8822], ["H", 0.4134, 0.8023, 0.8455]]}, "definitions": "The barrier for holes is the channel's valence edge less the insulator's, and that for electrons is the insulator's conduction edge less the channel's. By our own rule, the glass's valence edge passes over one filled level for every 20 anions, which in oxides usually puts it 0.2 to 0.7 eV under the highest, and with nitrogen can put it further. Its conduction edge passes over up to as many empty levels that are spread over fewer than ten atoms.", "run_times": ["r²SCAN and HSE06 on the channel in our DFT code, 2 runs (3 to 12 atoms): 24 to 45 s each on 16 vCPUs (AMD EPYC, Intel Xeon).", "melt, quench and vibrations of the glass with PET-MAD, 6 runs (99 atoms): 1,173 to 2,043 s each on 4 vCPUs (AMD EPYC, Intel Xeon).", "r²SCAN relaxation of the glass in our DFT code, 6 runs (99 atoms): 108 to 392 s each on 16 vCPUs (AMD EPYC).", "levels of the glass in our DFT code, once with HSE06 and twice with dielectric-dependent PBE0, 6 runs (99 atoms): 217 to 528 s each on 16 vCPUs (AMD EPYC, Intel Xeon).", "melt and quench of the film with PET-MAD, 16 runs (131 atoms): 1,052 to 2,752 s each on 4 vCPUs (AMD EPYC, Intel Xeon).", "relaxation of the sheet on the film with PET-MAD and D3, 16 runs (167 atoms): 321 to 885 s each on 4 vCPUs (AMD EPYC, Intel Xeon).", "r²SCAN+rVV10 relaxation of the stack in our DFT code, 16 runs (167 atoms): 103 to 234 s each on 16 vCPUs (AMD EPYC, Intel Xeon)."]}